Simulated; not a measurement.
{"formula": "HfPdGe", "space_group": "P-62m", "property": "electric field gradients and quadrupole couplings", "method": {"name": "r²SCAN", "program": "our DFT code", "known_error": "In our tests on 74 crystals, 83 quadrupole couplings of various elements lay typically 10% from the measured ones, and within 25% four times in five, though small ones can be far off."}, "notes": ["The gradients are for atoms at rest. Vzz is the tensor's principal value of largest size. A coupling is the size of eQVzz/h, for the isotope's tabulated quadrupole moment Q (Stone, IAEA, INDC(NDS)-0833, 2021). A site's number counts its element's sites in the structure's order.", "Spin–orbit coupling is left out, which can move the gradients at and beside Hf. In our tests it moved some heavy elements' by next to nothing, and Bi's in Bi₂Se₃ by over half.", "The gradient at Pd is what is left of large parts that cancel. In our repeats of gradients over 0.3 × 10²¹ V/m² that passed our other checks, our DFT code's and VASP's sizes differed by over a quarter at 3 of 36 sites of Pd and 12 of 55 of Pt."], "caution": "Some of these results are doubtful; see the notes after them.", "structure": {"cell": {"a": 6.759, "c": 3.832}, "sites": [["Hf", "3f", 0.4116, 0, 0], ["Pd", "3g", 0.7404, 0, 0.5], ["Ge", "1a", 0, 0, 0], ["Ge", "2d", "1/3", "2/3", 0.5]], "relaxed_in": "r²SCAN", "starting_structure": "a calculated one from the Alexandria database"}, "values": {"sites": {"Hf": {"Vzz_1e21_V_per_m2": 2.1, "asymmetry": 0.79, "isotope": "177Hf", "quadrupole_coupling_size_MHz": 171, "highest_NQR_line_MHz": 34.3}, "Pd": {"Vzz_1e21_V_per_m2": -3.42, "asymmetry": 0.72, "isotope": "105Pd", "quadrupole_coupling_size_MHz": 54.6, "highest_NQR_line_MHz": 15.1}, "Ge1": {"Vzz_1e21_V_per_m2": 3.45, "asymmetry": 0.0, "Vzz_axis": "along c", "isotope": "73Ge", "quadrupole_coupling_size_MHz": 16.3, "highest_NQR_line_MHz": 2.72}, "Ge2": {"Vzz_1e21_V_per_m2": -3.8, "asymmetry": 0.0, "Vzz_axis": "along c", "isotope": "73Ge", "quadrupole_coupling_size_MHz": 18.0, "highest_NQR_line_MHz": 3.0}}}, "ground_state": {"method": "r²SCAN", "program": "our DFT code", "energy_above_hull_meV_per_atom": 37, "magnetic_order": "none"}, "notes_on_the_results": {"notes": ["By Löwdin's projections, Ge1's p orbital along the axis of Vzz holds 1.04 electrons, and the two across it 1.10 each on average; Ge2's p orbital along the axis of Vzz holds 1.11 electrons, and the two across it 1.09 each on average. These counts move charge from anions to cations, so they compare only between sites with like neighbours, and to about 0.03 electron. In our tests an imbalance of under 0.2 electron followed the gradient poorly.", "At Hf and Pd, a coarser mesh of k-points may change the gradient by up to a quarter, or by 0.04 × 10²¹ V/m² where it is small.", "The remaining notes are on the crystal's structure and ground state.", "The crystal lies 37 meV per atom above another structure of this formula, one built by analogy with a form of HfPtGe, in space group Pnma.", "Another structure of this formula, one from the Materials Project in space group P2_1/m, lies 34 meV per atom below the crystal."]}, "run_times": {"this_property": ["Our DFT code, r²SCAN single point with electric field gradients (9 atoms, 3,024 k-points): 40 s on 16 vCPUs (Intel Xeon).", "Our DFT code, r²SCAN single point with electric field gradients (9 atoms, 1,700 k-points): 96 s on 4 vCPUs (Intel Xeon).", "Our DFT code, r²SCAN single point (9 atoms, 832 k-points): 72 s on 4 vCPUs (Intel Xeon).", "Together these used 22 vCPU-minutes."]}}